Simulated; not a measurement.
{"formula": "Yb2O3", "space_group": "Ia-3", "property": "magnetic ordering temperature, exchange couplings and magnons", "method": {"name": "r²SCAN fit to collinear orders' energies, with a classical Monte Carlo", "program": "The DFT code and UppASD 6.0.2", "known_error": "Our tests had too few crystals with such spins to give its error."}, "notes": ["These values belong to the calculated collinear order, which may well not be the real one, and another order would have others.", "The couplings are from the energies of collinear orders, with the relaxed crystal held. 24 runs were made, in cells of up to 80 atoms. The k-meshes have 18 to 32 points.", "The Curie–Weiss temperature is much rougher than an ordering temperature, and can have the wrong sign where couplings compete.", "With the same couplings, quantum spins S would have mean-field and Curie–Weiss temperatures (S + 1)/S times as large as these classical ones.", "An element's sites are numbered as they come in the structure.", "The remaining notes are on the crystal's structure and ground state.", "r²SCAN binds trivalent Yb too weakly, by about 0.6 eV for each Yb atom beyond its usual error, and divalent YbCl₂ by 0.4, in our tests against measurement. It also puts Yb's filled 4f levels too high, which narrows the gap of a compound of divalent Yb or closes it.", "Beside the open 4f shell of trivalent Ce, Eu or Yb, the gap in r²SCAN usually opens at the 4f levels, and was 4 to 8 times too narrow in our tests on five oxides.", "With spin–orbit coupling a gap in r²SCAN is usually too narrow, so it needn't be nearer the real one than the gap without.", "r²SCAN can choose the wrong magnetic order, or give one to a crystal that really has none."], "caution": "The crystal's structure or ground state is in some doubt; see the notes after the results.", "values": {"curie_temperature_K": null}, "structure": {"cell": {"a": 10.407}, "sites": [["Yb", "8a", 0, 0, 0], ["Yb", "24d", 0.2825, 0, 0.25], ["O", "48e", 0.098, 0.1402, 0.6307]], "relaxed_in": "r²SCAN", "starting_structure": "a measured one from the Crystallography Open Database"}, "measured": ["The measured magnetic order is antiferromagnetic, in a non-collinear pattern, at low temperature (quoted by Springell et al., arXiv:2307.01018, 2023).", "The measured Néel temperature is 2.3 K (quoted by Avila et al., arXiv:cond-mat/0211288, 2002).", "A real order can be non-collinear, or repeat over a longer distance than any of the few arrangements that are calculated."], "ground_state": {"method": "r²SCAN", "program": "dft", "energy_above_hull_meV_per_atom": 0, "magnetic_order": "ferrimagnetic", "kind_of_order_is_decided_in_this_method": false}, "notes_on_the_results": {"notes": ["Because of the f moments of Yb, none of the figures below is given as a value.", "They are fitted to E = −Σ J e·e over pairs of unit vectors, so a positive J favours parallel spins. There are 16 couplings, out to 6.8 Å, which take in those of longer bonds. Of the couplings, 7 are too small to tell from none, and taken as none. The fit misses the energies by 0.02 meV per spin, where those energies span 2.2 meV per spin. With only 7 of the couplings it misses by 0.03, so the others may be standing in for something else, and the results are rough. The spins are Yb1 1.0 and Yb2 1.0 μB, by the orders' net moments. Spin–orbit coupling is left out, and the functional describes the f moments of Yb badly, so what follows may be far from the truth.", "The chief couplings in meV, each with the first atom's number of such neighbours and how their spins lie: Yb1–Yb2 +0.49 (6 at 3.45 Å, opposed), −0.84 (6 at 3.93 Å, opposed), +0.02 (6 at 6.24 Å, opposed); Yb2–Yb2 +0.50 (4 at 3.47 Å, parallel), −0.09 (4 at 3.94 Å, parallel), +0.02 (2 at 5.20 Å, parallel), −0.02 (2 at 5.25 Å, parallel), +0.03 (4 at 6.79 Å, parallel); Yb1–Yb1 −0.09 (6 at 5.20 Å, parallel).", "All of one atom's couplings add up to: Yb1 +1.39, Yb2 +2.37 meV. In such a sum each counts as positive where it favours this order. In the model, parallel spins lie 0.97 meV per spin above this order, with the structure held.", "Cooled in UppASD, the model ends in a spiral or canted state, 0.25 meV per spin below this order. That gain is 19.2% of the cooled state's energy. In that state the Yb1–Yb2 pairs at 3.45 Å that are opposed in this order have a mean cosine of +0.47, and the Yb1–Yb2 pairs at 3.93 Å that are opposed in this order have a mean cosine of −0.55.", "In a classical Monte Carlo (UppASD) the cooled state orders at 2.4 K, against 11 K in mean field. That state isn't the collinear order that was calculated. Many other orders have almost the same energy, and the order in which the simulated sample began may only be frozen in, so the Monte Carlo's figure is an upper bound. The Curie–Weiss temperature is +0.72 K for these classical spins. In a ferrimagnet the Curie–Weiss temperature describes only the susceptibility far above the transition, and says little about the transition itself.", "The remaining notes are on the crystal's structure and ground state.", "Only estimates put some other structures of this formula higher, so one may still be lower. They rest partly on a stored DFT result in the DFT code's r²SCAN+rVV10, shifted by a fit to the scale of the DFT code's r²SCAN, and partly on a structure that a learned potential relaxed, and DFT didn't.", "The magnetic order is undecided, since the lowest states are too close to rank with confidence.", "The gap depends on the order: in r²SCAN and on the same k-points, another state, with opposed spins and no net moment, has a gap that is 0.11 eV wider.", "The ground state's band edges weren't searched for again with spin–orbit coupling, so its gap with that may be too wide."]}, "run_times": {"this_property": ["r²SCAN single point, 24 runs (spin-polarised): from 20 s (40 atoms, 32 k-points) to 5.4 min (80 atoms, 18 k-points) on 16 vCPUs, summing to 40 min.", "UppASD, classical Heisenberg Monte Carlo temperature scan with the model's ground state (16 spins and 180 couplings per cell, supercells of some thousands of spins): 45 s on 16 vCPUs (AMD EPYC).", "Together these used 11 vCPU-hours."]}}